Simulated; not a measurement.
{"formula": "Mn2FeAl", "space_group": "Pmmm", "property": "altermagnetism and spin splitting", "method": {"name": "r²SCAN", "program": "dft", "known_error": "Its classing of a given order agreed with a second analysis for all 137 antiferromagnets in our tests, so it is as sure as the calculated order and structure."}, "notes": ["These values belong to the calculated collinear order, which may well not be the real one, and another order would have others.", "The remaining notes are on the crystal's structure and ground state.", "r²SCAN puts the magnetic metals Cr, Fe and Co too low in energy beside many of their compounds, so one that has been made can seem unstable, most of all where that element is among its competing phases.", "r²SCAN can give a metal moments that are too large, or that the real one lacks, and can choose the wrong order.", "r²SCAN's large moments on Mn made several metals' volumes over 5% too large in our tests."], "caution": "The crystal's structure or ground state is in some doubt; see the notes after the results.", "structure": {"cell": {"a": 3.786, "b": 3.852, "c": 3.643}, "sites": [["Mn", "1a", 0, 0, 0], ["Mn", "1f", 0.5, 0.5, 0], ["Fe", "1d", 0.5, 0, 0.5], ["Al", "1g", 0, 0.5, 0.5]], "relaxed_in": "r²SCAN", "starting_structure": "a calculated one from the Alexandria database"}, "values": {"is_altermagnet": false, "largest_spin_moment_within_a_sphere_μB": 3.38}, "ground_state": {"method": "r²SCAN", "program": "dft", "energy_above_hull_meV_per_atom": 29, "magnetic_order": "antiferromagnetic"}, "notes_on_the_results": {"notes": ["In the calculated order, spins are parallel out to 2.63 Å, and opposed in half of the Fe–Mn2 pairs at 2.65 Å and in half of the Mn1–Mn2 pairs at 2.70 Å. An element's sites are numbered as they come in the structure. The real crystal's pattern can be another.", "It isn't an altermagnet, since a translation takes one spin's atoms to the other's, which makes the two spins' bands the same at every k-point. None of the orders that were searched is one.", "The remaining notes are on the crystal's structure and ground state.", "The crystal's relaxation moved far from the starting structure.", "The crystal's structure is within 0.1 Å of space group P4/mmm.", "In its magnetic order, a distortion shifts atoms by up to 0.07 Å, which is averaged out in the structure that is given."]}}